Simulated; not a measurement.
{"formula": "Mo4O11", "space_group": "Pnma", "property": "surface energy and work function", "of": {"face": "(0 1 1)", "termination": "half a plane of O, with MoO at 0.44 Å beneath it as cut"}, "method": {"name": "r²SCAN on a slab", "program": "dft", "known_error": "In our r²SCAN tests, work functions were 0.2 eV too low on average and up to 0.7 (37 faces of 16 crystals), and five elements' mean surface energies within 21% of measurement; compounds' are untested."}, "notes": ["The surface stress is rough: in our test on one face of a metal, it went from 0.8 to 1.9 N/m with the mesh and the thickness.", "The cut leaves half of one plane on each side, and a face that ends in a whole plane can have very different values.", "The cut breaks 8.4 Mo–O (1.88 to 2.12 Å) bonds per nm², for the two new faces together.", "The slab's atoms weren't shaken in DFT, so any distortion that orders the orbitals at the face may have been missed. In our tests with a U on six faces whose ions have a choice of orbitals, shaking lowered two surface energies, by 12 and 23%.", "The slab is bare and stoichiometric. A learned potential (PET-OMat) chose its cut and starting positions, from which r²SCAN relaxed it, with its middle held. A reconstruction may have been missed, and no other thickness was tried."], "caution": "Some of these results are doubtful; see the notes after them.", "values": {"surface_energy_J_per_m2": 0.8, "work_function_eV": 5.86, "tensile_surface_stress_averaged_over_directions_N_per_m": 0.7, "outer_atoms_move_out_from_slab_middle_A": {"O": {"least": -0.01, "greatest": 0.76}}}, "structure": {"cell": {"a": 24.54, "b": 5.492, "c": 6.773}, "sites": [["Mo", "4c", 0.0287, 0.25, 0.1578], ["Mo", "4c", 0.1465, 0.25, 0.8041], ["Mo", "4c", 0.2946, 0.25, 0.6322], ["Mo", "4c", 0.4135, 0.25, 0.9801], ["O", "4a", 0, 0, 0], ["O", "4c", 0.0935, 0.25, 0.9835], ["O", "4c", 0.2235, 0.25, 0.678], ["O", "4c", 0.3357, 0.25, 0.8463], ["O", "4c", 0.4694, 0.25, 0.1573], ["O", "8d", 0.0632, 0.504, 0.3255], ["O", "8d", 0.1248, 0.0021, 0.6588], ["O", "8d", 0.1895, 0.0081, 0.9929]], "relaxed_in": "r²SCAN", "starting_structure": "a measured one from the Crystallography Open Database", "slab": {"atoms": 180, "thickness_A": 12.8, "surface_cell": {"a": 8.72, "b": 24.54, "gamma": 90.0}}}, "ground_state": {"method": "r²SCAN", "program": "dft", "energy_above_hull_meV_per_atom": 0, "magnetic_order": "none"}, "notes_on_the_results": {"notes": ["Relaxing moves O atoms by up to 1.9 Å, so the values are of a face that has rearranged, and may no longer end as it was cut.", "The final run, on a finer mesh than the relaxation's, leaves forces of up to 0.11 eV/Å, so the moves are rough.", "In r²SCAN+U (U = 2.7 eV on Mo) the crystal is a metal. Here it's relaxed and cut without the U, which our slabs keep only for closed shells, or for magnets with a clear gap. The slab's d or f electrons may still have settled in other orbitals than the crystal's, which isn't checked directly.", "The remaining notes are on the crystal's structure and ground state.", "The ground state's Fermi level lies about 0.9 eV above a gap of about 1.3 eV, with 8 electrons between them for every 60 atoms."]}, "run_times": {"this_property": ["The learned potential PET-OMat, first guess at the structure, which DFT may not use (60 atoms): 19 s on 4 vCPUs (AMD EPYC).", "The learned potential PET-OMat, screening and relaxations of candidate slabs, 6 runs: from 8 s (at most 112 atoms) to 30 min (at most 200 atoms, 11 faces) on 16 vCPUs (Intel Xeon), summing to 48 min.", "r²SCAN relaxation in a fixed cell, 3 runs (cell with vacuum): from 2.7 min (60 atoms, 42 k-points, 9 steps) to 15 min (180 atoms, 10 k-points, 8 steps) on 16 vCPUs (AMD EPYC), summing to 24 min.", "r²SCAN single point, 6 runs: from 77 s (60 atoms, 240 k-points) to 7.5 min (180 atoms, 21 k-points, cell with vacuum) on 16 vCPUs (AMD EPYC), summing to 17 min.", "Together these used 24 vCPU-hours.", "These runs were for 3 cuts of its faces together."]}}